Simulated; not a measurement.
{"formula": "Rb3Ca2Cl2F5", "space_group": "I4/mmm", "property": "electric field gradients and quadrupole couplings", "method": {"name": "r²SCAN", "program": "dft", "known_error": "In our tests on 74 crystals, 83 quadrupole couplings of various elements lay typically 10% from the measured ones, and within 25% four times in five, though small ones can be far off."}, "notes": ["The gradients are for atoms at rest. Vzz is the tensor's principal value of largest size. A coupling is the size of eQVzz/h, for the isotope's tabulated quadrupole moment Q (Stone, IAEA, INDC(NDS)-0833, 2021). A site's number counts its element's sites in the structure's order.", "The remaining notes are on the crystal's structure and ground state.", "The gap of a halide in r²SCAN is typically 25 to 35% too narrow, by our tests."], "values": {"sites": {"Rb1": {"Vzz_1e21_V_per_m2": -0.21, "asymmetry": 0.0, "isotope": "87Rb", "quadrupole_coupling_size_MHz": 0.662, "highest_NQR_line_MHz": 0.331}, "Rb2": {"Vzz_1e21_V_per_m2": 2.12, "asymmetry": 0.0, "isotope": "87Rb", "quadrupole_coupling_size_MHz": 6.84, "highest_NQR_line_MHz": 3.42}, "Ca": {"Vzz_1e21_V_per_m2": 0.99, "asymmetry": 0.0, "isotope": "43Ca", "quadrupole_coupling_size_MHz": 0.976, "highest_NQR_line_MHz": 0.209}, "Cl": {"Vzz_1e21_V_per_m2": 1.7, "asymmetry": 0.0, "Vzz_axis": "along c (towards a neighbouring Ca)", "isotope": "35Cl", "quadrupole_coupling_size_MHz": 3.36, "highest_NQR_line_MHz": 1.68}, "F1": {"Vzz_1e21_V_per_m2": 0.7, "asymmetry": 0.0}, "F2": {"Vzz_1e21_V_per_m2": 0.94, "asymmetry": 0.13}}}, "structure": {"cell": {"a": 4.509, "c": 25.403}, "sites": [["Rb", "2a", 0, 0, 0], ["Rb", "4e", 0, 0, 0.1738], ["Ca", "4e", 0, 0, 0.4133], ["Cl", "4e", 0, 0, 0.3048], ["F", "2b", 0, 0, 0.5], ["F", "8g", 0, 0.5, 0.0855]], "relaxed_in": "r²SCAN", "starting_structure": "a calculated one from the Alexandria database"}, "ground_state": {"method": "r²SCAN", "program": "dft", "energy_above_hull_meV_per_atom": 34, "magnetic_order": "none"}, "notes_on_the_results": {"notes": ["By Löwdin's projections, Cl's p orbital along the axis of Vzz holds 1.88 electrons, and the two across it 1.92 each on average. These counts move charge from anions to cations, so they compare only between sites with like neighbours, and to about 0.03 electron. In our tests an imbalance of under 0.2 electron followed the gradient poorly."]}, "run_times": {"this_property": ["r²SCAN single point with electric field gradients (12 atoms, 144 k-points): 11 s on 4 vCPUs (Intel Xeon).", "r²SCAN single point (12 atoms, 144 k-points): 15 s on 4 vCPUs (Intel Xeon).", "Together these used 1.7 vCPU-minutes."]}}